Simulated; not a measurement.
{"step": "SiHCl3* → SiCl3* + H*", "covered_by": "Br*, 12 in the cell, or 7.9 a nm²", "face": "TaSi₂(10-12)", "about": "Part of a network of reactions for the thermal atomic layer deposition of TaSi2 on itself. The slab was cut from the crystal at rev-vdW-DF2's lattice (a = 4.800, c = 6.586 Å), and is 7.6 Å thick, with its lowest 52% of atoms held and Si outermost. In rev-vdW-DF2 it had the lowest surface energy of 24 endings of 6 low-index faces that aren't polar, each in its smallest cell, at chemical potentials midway between those of the film's equilibria with its two neighbouring solids. In rev-vdW-DF2's tests of this slab with Cl, CO and an adatom, a finer k-mesh than the energies' moved an energy of adsorption by up to 0.009 eV (0.6%), a wider cell (where the site was the same) by 0.01 eV (0.7%), and more held layers by 0.06 eV (3.8%), where the percentages are of those energies' mean size.", "method": "Plane-wave PAW DFT in our DFT code. rev-vdW-DF2 made the structures and vibrations, from starts that learned potentials proposed, and r²SCAN+rVV10, optB88-vdW and RPBE are single points on those structures. optB88-vdW is close kin to rev-vdW-DF2, so their agreement shows little. RPBE has no dispersion, so it binds large fragments too weakly, to the slab and to each other. A star marks what is adsorbed. Energies are electronic, with no zero-point energy unless they say so. PET-MAD ran with D3 dispersion. The slab is Ta27Si60, with its lowest 45 atoms held, in a cell of 1.53 nm² by 25 Å, with a dipole correction. Its k-mesh is 2×2 shifted for structures and 3×3 shifted for energies, which are extrapolated from a Gaussian smearing of 0.2 eV. Each energy had a search for lower electronic states. rev-vdW-DF2's also tested for a magnet, and the other methods have spin only where it found one. In a bond or a structure the slab's atoms are marked (s) and the layer's (l), and z is from the slab's highest atom under the layer alone. Atoms count as bonded within 1.22 times the sum of their covalent radii plus 0.1 Å, and hollows of different stacking aren't told apart. Wavenumbers are with the slab held still, so by the reduced mass the stretch of a bond to one of its atoms is too low, by up to about half where that atom is much the lighter. The layer is held still too, so the stretch of a heavy atom's bond to one of its light atoms can be several times too low. The layer's copies are spectators, and whatever the equation names is added to them. Every structure has that same count, which stay whole on the slab but are arranged anew, and its energy is taken against the layer alone, as its own search arranged it, which needn't be the lowest way. What is added can squeeze the spectators into the rest of a small cell, which can cost more than on a wide face at this coverage. Only a metal atom that is added, bare or in a complex, may bond to spectators, and not if one of its ligands is their like. Any other bond to one counts as another species, and so as another step. Whether such a layer would form, or last at a process's temperature, isn't tested here. Each reactant and product is at its lowest found, in a cell of its own with the whole layer. But SiHCl3* was sought by landing the free molecule, so a lower form may lie behind a barrier. A path may pass through such a form, and the values still count from the given one.", "the_layer_alone_in_rev-vdW-DF2": {"copies_by_their_bonds": {"Br to 1 Si and 1 Ta": 6, "Br to 1 Si": 5, "Br to 1 Ta": 1}, "it_rebuilds_the_face": "It moves atoms of the slab by up to about 1.4 Å."}, "search": "The learned potential PET-MAD began 18 scans and 40 guesses with the bonds half made, tried tops in 112 further arrangements of the spectators, and refined the lowest. DFT tried 2 of its lowest paths, and a lower one may exist. Moves between sites, of the spectators too, are taken to be faster than the step.", "known_errors": ["Against 15 barriers of small molecules on Ru, Rh, Ir and NiAl, derived from measurements (three are those of functionals that match molecular beams, one of them RPBE), the mean absolute error was 0.41 eV (46% of the mean size) in rev-vdW-DF2, 0.50 (55%) in r²SCAN+rVV10, 0.35 (39%) in optB88-vdW and 0.16 (18%) in RPBE. On average rev-vdW-DF2 put the 7 from the gas 0.56 eV (77%) too low, the 5 splittings on the surface 0.29 eV (31%) too low and the 3 recombinations 0.28 eV (22%) too high. In rev-vdW-DF2, 29 differences between them of over 0.2 eV (0.87 on average) were 58% off, and 86% had the right sign. So rev-vdW-DF2 missed our pass mark (0.2 eV and 25%, with differences under 50% off and 85% right in sign). RPBE met it. Trends between faces are barely tested. No measured case had a halogen, a precursor or a large ligand, or was on Mo or a silicide.", "That check is of clean faces. Among spectators only two values were checked, water's binding among O on Ru and CO's barrier to burning among O on Rh (with 0.44 of a layer, against the measured 0.5), and the mean absolute error was 0.18 eV (20% of the mean size) in rev-vdW-DF2, 0.33 (37%) in r²SCAN+rVV10, 0.18 (21%) in optB88-vdW and 0.27 (30%) in RPBE. These are too few for a pass.", "A lower arrangement may exist. A fragment that is no step's reactant has seldom had such a start.", "Of 161 random states and tops on covered faces, a search twice as long from another seed found one lower by over 0.1 eV for 29 (18%), by 1.12 eV at most, and only a higher one for 25. It found one for 1 of the 2 that had none.", "In 14 random cases with no spin in the narrower cells, VASP's r²SCAN+rVV10 gave the saddles' heights over their two ends within 0.008 eV of this program's on average (1.0% of their mean size), and 0.04 eV at worst."], "outcome": "The top is a saddle that was converged on DFT's forces, with a negative curvature along its mode. DFT relaxations from its two sides gave the structures before and after it. Those could stop at 0.05 eV/Å, so either may be a shelf and no true minimum.", "top_above_the_reactants_eV": {"covered": {"rev-vdW-DF2": 2.18, "r²SCAN+rVV10": 2.56, "optB88-vdW": 2.17, "RPBE": 2.93, "range": "0.76 eV, 31% of their mean size (0.39 eV without RPBE)"}}, "top_above_the_free_molecule_eV": {"covered": {"rev-vdW-DF2": 1.84, "r²SCAN+rVV10": 2.2, "optB88-vdW": 1.7, "RPBE": 3.11, "range": "1.41 eV, 64% of their mean size (0.50 eV without RPBE)", "signs": "agree"}}, "rates": {"about": "By transition-state theory, at kT/h over the highest in free energy of the top and the two sides, with no tunnelling, diffusion or count of equivalent paths. Where two fragments meet, a constant is per site, and is to be multiplied by both coverages. The adsorbate's atoms vibrate harmonically on a rigid slab, with imaginary modes and those under 50 cm⁻¹ raised to that, which understates the entropy of what is loosely bound. They leave out the layer's own vibrations and the entropy of its arrangements. The products apart have no energy here, so no rise to them is counted.", "°C": [200, 300, 400], "forward": {"rev-vdW-DF2_zero_point_change_to_the_top_eV": -0.11, "rev-vdW-DF2_prefactor_over_the_top_at_300_°C_per_s": "2.0e+12", "log10_rate_constant_per_s": {"rev-vdW-DF2": [-9.8, -5.9, -3.2], "r²SCAN+rVV10": [-13.9, -9.3, -6.0], "optB88-vdW": [-9.7, -5.8, -3.1], "RPBE": [-17.8, -12.5, -8.7], "range": [8.1, 6.7, 5.6], "range_without_RPBE": [4.2, 3.5, 2.9]}}, "from_the_gas": {"about": "Of an ideal gas that is trapped at every collision, and then either leaves or takes this step, on 15 sites a nm². It assumes a free way to where the path begins, which may be a ready hole in the layer, so the real chance may be orders of magnitude lower.", "collisions_per_site_and_s_at_10_Pa": [6900.0, 6300.0, 5800.0], "log10_chance_per_collision_if_the_way_in_is_free": {"rev-vdW-DF2": [-22.8, -19.3, -16.8], "r²SCAN+rVV10": [-26.6, -22.4, -19.5], "optB88-vdW": [-21.3, -18.0, -15.7], "RPBE": [-36.3, -30.4, -26.3], "range": [15.0, 12.4, 10.6], "range_without_RPBE": [5.3, 4.4, 3.8]}}}, "in_rev-vdW-DF2": {"apart": {"SiHCl3*": "it lies clear of the slab", "H*": "H to 1 Si and 1 Ta"}, "along_the_path": {"before": {"eV_against_the_top_on_the_structures_mesh": -1.19, "parting_Si2–H3_Å": 1.48, "bonded": "it lies clear of the slab"}, "top": {"eV_against_the_top_on_the_structures_mesh": 0.0, "parting_Si2–H3_Å": 2.14, "bonded": "H to 1 Si"}, "after": {"eV_against_the_top_on_the_structures_mesh": -0.3, "parting_Si2–H3_Å": 2.96, "bonded": "Si to 1 Si; H to 1 Si"}}, "at_the_top": {"bonds_to_the_slab_Å": {"H3–Si(s)": [1.58]}, "own_bonds_Å": {"Cl1–Si2": 2.1, "Si2–Cl4": 2.1, "Si2–Cl5": 2.1}, "bader_charge_e": -0.7, "bader_charges_e": {"Cl1": -0.71, "Si2": 1.94, "H3": -0.51, "Cl4": -0.71, "Cl5": -0.71}, "work_function_eV": {"the_layer_alone": 5.26, "with_it": 5.62}, "wavenumbers_cm-1": "272i 36 49 60 72 91 127 166 188 223 398 479 482 679 1430", "to_the_nearest_spectators_Å": ["Cl4–Br(l) 3.23", "H3–Br(l) 3.32", "Cl1–Br(l) 3.34"], "structure_Å": "Cl1 0.00 0.00 3.49; Si2 -0.23 -1.95 2.75; H3 -1.14 -1.23 0.95; Cl4 -1.99 -2.55 3.72; Cl5 1.28 -3.03 3.74; Si(s) -1.21 -1.06 -0.61; Br(l) -3.00 -4.13 1.09; Br(l) -4.43 -1.13 0.56; Br(l) -0.18 1.45 0.48"}}, "notes": ["On the clean face's lowest proposed path DFT found no saddle, as it only falls towards the products, so there is no top to compare.", "In RPBE the reactant lies above the free molecule at this structure, so barriers and rates from that state mean little there."], "doubts": ["Some of these results are doubtful; see the notes after them."], "notes_on_the_results": {"doubts": ["SiHCl3*, with the layer, moves an atom of the slab by about 1.36 Å, so it doesn't simply lie on the face as that was cut.", "In rev-vdW-DF2 3 of 5 starts of SiHCl3* on the clean face didn't stay as they were. The lowest of those became SiCl3* + H*, 0.55 eV below the given state, which may be short-lived.", "H*, with the layer, moves an atom of the slab by about 1.39 Å, so it doesn't simply lie on the face as that was cut.", "The top, with the layer, moves an atom of the slab by about 1.47 Å, so it doesn't simply lie on the face as that was cut."]}, "run_times": ["a search for a fragment's layers with the learned potential PET-MAD (109 atoms): 3,110 s on 16 vCPUs (AMD EPYC).", "anneals by molecular dynamics, and relaxations with a learned potential, and not DFT (99 atoms): 97 s on one shared H100.", "relaxations with a learned potential, and not DFT (99 atoms): 2 s on one shared H100.", "rev-vdW-DF2 relaxation of a slab in our DFT code, 5 runs (99 atoms): 94 to 161 s each on 16 vCPUs (AMD EPYC).", "rev-vdW-DF2 single point on a slab in our DFT code, with a search for lower electronic states, 3 runs (99 to 104 atoms): 60 to 556 s each on 16 vCPUs (AMD EPYC, Intel Xeon).", "a search for a fragment's poses with the learned potential PET-MAD (92 atoms): 491 s on 16 vCPUs (AMD EPYC).", "a search for a step's saddles with the learned potential PET-MAD, 2 runs (92 to 104 atoms): 1,798 to 2,315 s each on 16 vCPUs (AMD EPYC).", "a search for a fragment's poses among spectators with the learned potential PET-MAD (104 atoms): 653 s on 16 vCPUs (AMD EPYC).", "rev-vdW-DF2 search for a saddle and its ends in our DFT code, with the learned potential PET-MAD choosing the steps (104 atoms): 1,436 s on 16 vCPUs (AMD EPYC).", "r²SCAN+rVV10 single point on a slab in our DFT code, with a search for lower electronic states, 2 runs (99 to 104 atoms): 281 to 405 s each on 16 vCPUs (AMD EPYC, Intel Xeon).", "optB88-vdW single point on a slab in our DFT code, with a search for lower electronic states, 2 runs (99 to 104 atoms): 100 to 112 s each on 16 vCPUs (AMD EPYC, Intel Xeon).", "RPBE single point on a slab in our DFT code, with a search for lower electronic states, 2 runs (99 to 104 atoms): 75 to 158 s each on 16 vCPUs (AMD EPYC, Intel Xeon).", "rev-vdW-DF2 force constants of an adsorbate by finite differences in our DFT code (104 atoms): 667 s on 16 vCPUs (AMD EPYC)."]}